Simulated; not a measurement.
{"reaction": "V(NMe2)4 → V(NMe2)3 + NMe2", "what": "Loss of NMe2 from tetrakis(dimethylamido)vanadium as a radical, in the gas", "ligands": {"NMe2": "dimethylamido"}, "about": "Each species is calculated as one uncharged molecule in vacuum, in its lowest form found, whatever its form in a real solid, liquid or vapour. Molecules are chosen to fill series, and some have never been made.", "series": ["Loss of NMe2 from M(NMe2)4 as a radical, in the gas", "Loss of X from VX4 as a radical, in the gas"], "method": {"program": "The DFT code, in Gaussian basis sets, with all electrons and scalar relativity (X2C).", "structures": "Shapes, conformers and spins were searched with the learned potential OrbMol-v2. The lowest few of each spin were then relaxed in PBE0-D3(BJ), which also gave the harmonic vibrations. That used x2c-TZVPPall on C and H, and the energies' basis on other atoms.", "energies": "Single points on those structures, each with a search for lower electronic states, in x2c-TZVPPall (quadruple zeta from K on) with added diffuse functions, and with no counterpoise correction. Open shells are unrestricted, and so is a singlet where that lowers it. Each species has the spin that is lowest in ωB97M-V, which is the main method. ωB97M(2) is a double hybrid. Its second-order term can fail badly for a partly filled d shell, above all in the first row.", "thermal_terms": "An ideal gas at 1 bar, of rigid rotors with PBE0-D3(BJ)'s unscaled harmonic vibrations. The entropy of modes under about 100 cm⁻¹ is damped by Grimme's formula. Only one conformer counts, so entropies and free energies of floppy molecules are rough. All the methods share these terms, and the spin–orbit shift.", "charges_and_bond_orders": "Intrinsic charges and spin populations come from the DFT code's own form of intrinsic atomic orbitals, and bond orders are Wiberg–Mayer indices in similar orbitals.", "spin_orbit_coupling": "Only degenerate radicals' first-order lowering is counted, from their PBE0 orbitals, or for a free atom from the DFT code's built-in PBE atom."}, "check_against_measurements": "This reaction counts as unchecked, as the check had too few cases like it. On 30 measured transition metals' bond enthalpies (nearly all to F, Cl or methyl, and none of them to Zr or Hf), ωB97M-V is off by a mean of 18 kJ/mol (4.8%), and passes the marks that were set beforehand.", "check_of_the_search": "Of 139 random reactions that were searched again, with 2.5 times the effort and other random starts, 0 of 263 species and 2 of 32 saddles came out over 4 kJ/mol lower. The largest fall in a barrier was 41 kJ/mol (13%). The reaction enthalpies moved by a mean of 0.1 kJ/mol (0.04%). That leaves out 1 whose repeat hadn't ended.", "products_less_reactants": {"enthalpy_at_298_K_kJ_per_mol": {"ωB97M-V": 282.6, "PBE0-D3(BJ)": 281.9, "r²SCAN-D4": 295.8, "ωB97M(2)": 318.4}, "agreement": "The 4 values agree on its sign. They span 37 kJ/mol, or 13% of ωB97M-V's.", "its_parts_kJ_per_mol": {"ωB97M-V electronic energy": 295.3, "spin–orbit shift": 0.0, "PBE0-D3(BJ) zero-point energy": -15.7, "heating to 298 K": 3.0}, "PBE0-D3(BJ)_entropy_at_298_K_J_per_mol_K": 216, "ωB97M-V_Gibbs_energy_at_1_bar_kJ_per_mol": {"298 K": 218, "500 K": 175, "700 K": 133}, "D3(BJ)_dispersion's_part_of_PBE0's_value_kJ_per_mol": 26.5}, "the_broken_bond_in_PBE0-D3(BJ)": {"ligand": "NMe2", "distances_Å": {"V–N": 1.859}, "bond_order": 0.93, "relaxed_force_constant_N_per_m": 319, "ligand's_intrinsic_charge_e": -0.32, "ligand's_Bader_charge_e": -0.49, "electronic_energy_to_part_the_unrelaxed_fragments_kJ_per_mol": 314, "their_relaxation_afterwards_kJ_per_mol": {"the rest": -19, "the ligand": -1}}, "ceilings_on_the_rate": {"method": "A rough ceiling, as no path was searched: the equilibrium constant, times the rate at which the two products would rejoin if every collision of hard spheres 5 Å across did so, and at most kT/h. A barrier to rejoining, a change of spin or the need to line up makes the real rate lower, perhaps by powers of ten. It's the forward rate alone, in the high-pressure limit, so a small molecule at a reactor's pressure can be far slower, and a surface far faster. The rates aren't checked against measurements, and an error of 10 kJ/mol changes one 8-fold at 300 °C. The methods share their entropies, whose error can be tenfold too, and isn't in the spread.", "200 °C": {"log10_of_the_rate_per_s": {"ωB97M-V": -10.1, "PBE0-D3(BJ)": -10.0, "r²SCAN-D4": -11.6, "ωB97M(2)": -14.1}, "spread_across_methods_in_powers_of_ten": 4.0, "in_ωB97M-V": {"set_by": "the products' parting", "ΔH_kJ_per_mol": 281, "log10_of_the_prefactor_of_exp(−ΔH/RT)_per_s": 20.9}}, "300 °C": {"log10_of_the_rate_per_s": {"ωB97M-V": -4.8, "PBE0-D3(BJ)": -4.7, "r²SCAN-D4": -6.0, "ωB97M(2)": -8.0}, "spread_across_methods_in_powers_of_ten": 3.3, "in_ωB97M-V": {"set_by": "the products' parting", "ΔH_kJ_per_mol": 280, "log10_of_the_prefactor_of_exp(−ΔH/RT)_per_s": 20.8}}, "400 °C": {"log10_of_the_rate_per_s": {"ωB97M-V": -1.0, "PBE0-D3(BJ)": -0.9, "r²SCAN-D4": -2.0, "ωB97M(2)": -3.8}, "spread_across_methods_in_powers_of_ten": 2.8, "in_ωB97M-V": {"set_by": "the products' parting", "ΔH_kJ_per_mol": 279, "log10_of_the_prefactor_of_exp(−ΔH/RT)_per_s": 20.6}}}, "species": [{"species": "V(NMe2)4", "name": "tetrakis(dimethylamido)vanadium", "formula": "C8H24N4V", "spin": "doublet", "⟨S²⟩_in_ωB97M-V": 0.766, "starts_relaxed": {"by the learned potential": 32, "by DFT, until clearly higher": 1}, "in_PBE0-D3(BJ)": {"bonds_to_the_centre": [{"ligand": "NMe2", "count": 4, "distances_Å": {"V–N": 1.858}, "bond_order": 0.93, "relaxed_force_constant_N_per_m": 320, "ligand's_intrinsic_charge_e": -0.32}], "angles_degrees": {"N–V–N": [109, 111]}, "centre's_charge_e": {"intrinsic": 1.29, "Bader": 1.95}, "centre's_intrinsic_spin_population": 1.18, "dipole_moment_D": 0.01, "highest_filled_level_eV": -5.72, "orbital_gap_eV": 5.02, "zero_point_energy_kJ_per_mol": 858.9, "entropy_at_298_K_J_per_mol_K": 589, "strongest_harmonic_infrared_bands_[cm⁻¹,km/mol]": [[604, 185], [990, 321], [998, 235], [2970, 964], [3004, 381]], "atoms_Å": "V 0.000 0.000 0.000; C 1.621 2.334 0.573; N 0.350 1.675 0.724; C -0.426 2.230 1.804; H 2.220 2.288 1.495; H 1.490 3.397 0.326; H 2.202 1.872 -0.227; H -1.367 1.691 1.919; H -0.661 3.288 1.620; H 0.112 2.180 2.763; C 0.068 -1.813 2.261; N 0.716 -1.347 1.061; C 2.109 -1.711 1.020; H -0.976 -1.498 2.282; H 0.556 -1.427 3.168; H 0.091 -2.911 2.324; H 2.233 -2.804 1.022; H 2.581 -1.321 0.117; H 2.661 -1.322 1.887; C 0.768 1.012 -2.608; N 0.774 -0.095 -1.687; C 1.033 -1.349 -2.346; H 0.024 0.878 -3.407; H 0.539 1.944 -2.089; H 1.747 1.128 -3.095; H 0.298 -1.557 -3.138; H 0.999 -2.174 -1.632; H 2.026 -1.352 -2.819; C -2.737 0.824 -0.493; N -1.841 -0.234 -0.104; C -2.447 -1.534 -0.233; H -2.243 1.794 -0.417; H -3.627 0.847 0.151; H -3.090 0.705 -1.528; H -1.738 -2.318 0.036; H -2.791 -1.727 -1.260; H -3.323 -1.630 0.424"}}, {"species": "V(NMe2)3", "name": "tris(dimethylamido)vanadium", "formula": "C6H18N3V", "spin": "triplet", "⟨S²⟩_in_ωB97M-V": 2.026, "spins_tried": ["singlet", "triplet"], "electronic_energies_of_other_low_spins_over_this_one_kJ_per_mol": {"broken-symmetry singlet (a mixture of spins, with ⟨S²⟩ = 0.97 in ωB97M-V)": {"ωB97M-V": 47.9, "PBE0-D3(BJ)": 49.3, "r²SCAN-D4": 46.9, "ωB97M(2)": 45.9}}, "starts_relaxed": {"by the learned potential": 66, "by DFT, until clearly higher": 3}, "in_PBE0-D3(BJ)": {"bonds_to_the_centre": [{"ligand": "NMe2", "count": 3, "distances_Å": {"V–N": 1.865}, "bond_order": 0.98, "relaxed_force_constant_N_per_m": 320, "ligand's_intrinsic_charge_e": -0.34}], "angles_degrees": {"N–V–N": [116, 118]}, "centre's_charge_e": {"intrinsic": 1.11, "Bader": 1.61}, "centre's_intrinsic_spin_population": 2.22, "dipole_moment_D": 0.52, "highest_filled_level_eV": -5.41, "orbital_gap_eV": 4.62, "zero_point_energy_kJ_per_mol": 640.4, "entropy_at_298_K_J_per_mol_K": 526, "strongest_harmonic_infrared_bands_[cm⁻¹,km/mol]": [[601, 176], [983, 166], [2963, 591], [2971, 155], [2998, 187]], "atoms_Å": "V 0.000 0.000 0.000; C 0.850 1.793 2.148; N 1.199 0.749 1.217; C 2.553 0.291 1.398; H -0.186 2.103 2.007; H 0.968 1.457 3.189; H 1.489 2.678 2.018; H 3.277 1.102 1.234; H 2.784 -0.513 0.697; H 2.715 -0.087 2.418; C -2.523 0.107 1.566; N -1.809 0.327 0.340; C -2.685 0.555 -0.780; H -1.826 -0.086 2.384; H -3.209 -0.751 1.498; H -3.129 0.982 1.844; H -3.272 1.478 -0.661; H -2.113 0.666 -1.709; H -3.397 -0.270 -0.928; C 0.162 -1.968 -2.056; N 0.472 -1.676 -0.680; C 0.863 -2.843 0.059; H -0.620 -2.736 -2.153; H 1.042 -2.324 -2.609; H -0.195 -1.071 -2.578; H 1.063 -2.585 1.101; H 0.084 -3.621 0.048; H 1.776 -3.297 -0.354"}}, {"species": "NMe2", "name": "dimethylaminyl radical", "formula": "C2H6N", "smiles": "C[N]C", "spin": "doublet", "⟨S²⟩_in_ωB97M-V": 0.754}], "run_times": ["search over shapes, conformers and spins, with the learned potential OrbMol-v2, 3 runs (9 to 37 atoms): 11 to 346 s each on 4 vCPUs (AMD EPYC).", "PBE0-D3(BJ) relaxations and vibrations, in the DFT code, 2 runs (28 to 37 atoms): 437 to 1,306 s each on 16 vCPUs (AMD EPYC).", "single points in four functionals, with PBE0's charges and bond orders, in the DFT code, 3 runs (28 to 37 atoms): 248 to 535 s each on 16 vCPUs (AMD EPYC).", "PBE0-D3(BJ) relaxations and vibrations, in the DFT code (9 atoms): 16 s on 4 vCPUs (AMD EPYC).", "single points in four functionals, with PBE0's charges and bond orders, in the DFT code (9 atoms): 31 s on 4 vCPUs (AMD EPYC).", "PBE0-D3(BJ) single points of the two unrelaxed fragments, in the DFT code (28 atoms): 20 s on 8 vCPUs (AMD EPYC)."]}